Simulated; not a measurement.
{"formula": "Ba3As2S8", "space_group": "R-3m", "property": "relaxed structure and formation energy", "method": {"name": "r²SCAN+rVV10", "program": "dft"}, "notes": ["A learned potential took the relaxation's first steps, and DFT finished it. No distortion of lower symmetry was looked for, except any that an order of spins or orbitals brings, so the crystal may be unstable against one.", "The hull is built from a list of measured and predicted phases of these elements, in the same method. Most of those were relaxed by a learned potential and then loosely by DFT, which in a few left the potential's cell as it was.", "A label such as Ba1 counts that element's sites, in the structure's order.", "The formation energy is relative to bcc Ba, grey As and orthorhombic S₈.", "The gap in r²SCAN+rVV10 is typically 20 to 30% too narrow, by our tests."], "structure": {"cell": {"a": 6.718, "c": 26.252}, "sites": [["Ba", "3a", 0, 0, 0], ["Ba", "6c", 0, 0, 0.2119], ["As", "6c", 0, 0, 0.4095], ["S", "6c", 0, 0, 0.3278], ["S", "18h", 0.1578, 0.8422, 0.1028]], "relaxed_in": "r²SCAN+rVV10", "before_relaxation": {"source": "a calculated one from the Open Quantum Materials Database", "space_group": "R-3m", "cell": {"a": 6.787, "c": 26.686}, "sites": [["Ba", "3a", 0, 0, 0], ["Ba", "6c", 0, 0, 0.2127], ["As", "6c", 0, 0, 0.4096], ["S", "6c", 0, 0, 0.3286], ["S", "18h", 0.157, 0.843, 0.1025]]}}, "values": {"formation_energy_eV_per_atom": -1.291, "energy_above_hull_meV_per_atom": 42, "cohesive_energy_eV_per_atom": 4.17, "band_gap_eV": 1.25, "gap_is_direct": true, "least_direct_gap_eV": 1.25, "density_g_per_cm3": 3.97, "volume_Å3_per_atom": 26.31, "magnetic_order": "none", "dimensions_of_bonding": 3, "is_polar": false, "nearest_neighbours_Å": {"As–S": 2.14, "Ba–S": 3.04}, "neighbours": {"Ba1": "12 S (6 at 3.26 and 6 at 3.88 Å)", "Ba2": "10 S (1 at 3.04 and 9 at 3.40 Å)", "As": "4 S (1 at 2.14 and 3 at 2.16 Å) [AsS₄ tetrahedron]", "S1": "1 As at 2.14 Å and 4 Ba (1 at 3.04 and 3 at 3.88 Å)", "S2": "1 As at 2.16 Å and 4 Ba (1 at 3.26 and 3 at 3.40 Å)"}, "lowest_mixture_of_other_formulas": [{"formula": "Ba2As2S5", "space_group": "Pca2_1", "share_of_atoms": 0.692, "formation_energy_eV_per_atom": -1.307, "structure_is_from": "the Materials Project"}, {"formula": "BaS3", "space_group": "P-42_1m", "share_of_atoms": 0.308, "formation_energy_eV_per_atom": -1.321, "structure_is_from": "the Materials Project"}], "energy_above_that_mixture_meV_per_atom": 20}, "notes_on_the_results": {"notes": ["Through its 12 S, Ba1 shares faces with 8 Ba, and edges with 6 Ba and 6 As. Through its 10 S, Ba2 shares faces with 7 Ba, edges with 3 As, and corners with 6 Ba and 4 As. Through its 4 S, As shares edges with 6 Ba, and corners with 4 Ba.", "The crystal lies 42 meV per atom above another structure of this formula, one built by analogy with a form of Ba₃P₂S₈, in space group P2_1/c. That structure has a formation energy of −1.333 eV per atom and 26.8 Å³ per atom, and is listed with 52 atoms in its primitive cell. On its own mesh of k-points, that structure's gap is 1.9 eV in r²SCAN+rVV10.", "No moments survive from a start with parallel spins.", "The band gap is direct, at Γ."], "on_the_method": {"known_error": "On compounds with a large volume per atom in our tests, it missed measured formation enthalpies by 0.06 eV per atom and volumes by 1.7% on average. Its competing phases and elements may have used any of our builds. Put on one zero, their energies agreed within 0.13 meV per atom in nine of ten, but about one magnetic run in fifty ended in another state."}}, "run_times": {"relaxation_and_ground_state": ["The learned potential PET-MAD, first guess at the structure, which DFT may not use (13 atoms): 13 s on 4 vCPUs (AMD EPYC).", "r²SCAN+rVV10 single point, 2 runs (13 atoms): 12 s (36 k-points, spin-polarised) and 24 s (196 k-points) on 4 vCPUs (Intel Xeon).", "r²SCAN+rVV10 relaxation (13 atoms, 36 k-points, 6 steps): 17 s on 4 vCPUs (Intel Xeon).", "r²SCAN+rVV10 single point with band energies (13 atoms, 36 k-points, bands at 39 k-points): 11 s on 16 vCPUs (AMD EPYC).", "r²SCAN+rVV10 single point with band energies (13 atoms, 36 k-points, bands at 3 k-points): 7 s on 4 vCPUs (Intel Xeon).", "Together these used 7.8 vCPU-minutes."]}}